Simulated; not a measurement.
{"formula": "Ag2TeS", "space_group": "P2_1", "property": "refractive index and optical absorption", "method": {"name": "r²SCAN by independent particles, moved to HSE06's gap, without excitons, local fields, phonons or spin–orbit coupling", "program": "dft", "known_error": "In our tests on 54 crystals with direct gaps over 1.2 eV, it missed the refractive index measured below the gap by 3% on average, while Abbe numbers were about a quarter too high, and absorption near the edge was often only half the measured."}, "notes": ["Local fields, which are strong in a molecule or a molecular ion, would lower the index most along its bonds, and can halve the birefringence. If p, d or f levels of Te form a band edge, spin–orbit coupling mixes them, which can brighten a weak or forbidden transition, though not one that parity forbids, and can shrink the spread between polarisations.", "The onsets share the error of HSE06's gap. In our tests on 80 compounds of Cu or Ag, HSE06 missed the measured gap by 0.35 eV on average, and was usually too narrow.", "Coordinates of k are in the reciprocal axes of the conventional cell.", "The remaining notes are on the crystal's structure and ground state.", "r²SCAN puts Cu's and Ag's filled d levels too high, so such a compound's gap is typically 0.6 to 1.1 eV too narrow, and can close."], "caution": "Some of these results are doubtful; see the notes after them.", "structure": {"cell": {"a": 4.499, "b": 9.388, "c": 4.676, "beta": 96.56}, "sites": [["Ag", "2a", 0.0813, 0, 0.0902], ["Ag", "2a", 0.1805, 0.7706, 0.6747], ["Te", "2a", 0.5065, 0.6591, 0.1364], ["S", "2a", 0.2479, 0.3706, 0.6246]], "relaxed_in": "r²SCAN", "starting_structure": "a calculated one from the Alexandria database"}, "values": {"refractive_index_at_long_wavelengths": 3.14, "electronic_permittivity": 9.89, "refractive_index_at_589_nm": 3.94, "refractive_index_at_589_nm_by_polarisation": {"at 19° from c": 3.6, "at 26° from a": 3.76, "along b": 4.42}, "birefringence_at_long_wavelengths": 0.292, "birefringence_at_589_nm": 0.816, "abbe_number": null, "onset_of_direct_absorption_at_1_per_μm_eV": 1.63, "onset_above_band_gap_eV": 0.45, "onset_of_direct_absorption_at_10_per_μm_eV": 1.92, "direct_absorption_at_589_nm_per_μm": 18, "efficiency_of_an_ideal_solar_cell_0.5_μm_thick_by_direct_absorption_percent": 19.9}, "ground_state": {"method": "r²SCAN", "program": "dft", "energy_above_hull_meV_per_atom": 69, "magnetic_order": "none"}, "notes_on_the_results": {"notes": ["Every transition is moved up by 0.49 eV, which makes the least direct gap 1.61 eV, as in HSE06. The band gap in HSE06 is 1.18 eV, and without phonons nothing is absorbed between the two.", "The transition across r²SCAN's least direct gap, at a point near k = (0.29, 0, −0.1), is weak: its Kane energy 2|p|²/m is 0.38 eV, as a mean over polarisations. The first transition at that point whose mean Kane energy is 1 eV or more lies 1.97 eV higher.", "Some polarisation reaches 1 per μm at 1.61 eV, and at 1.74 eV all of them do, a spread of 0.13 eV. The first polarisation lies at 43° from c and the last along b, 90° apart.", "Up to 9 eV, the mean ε₂, smoothed by 0.1 eV, has peaks of 9.7 at 2.6 eV, 12 at 4.2 eV and 11 at 5.1 eV.", "Light of 589 nm lies above the direct gap, so the index there is the real part of a complex one, which we haven't tested and which can change fast with the wavelength. The mean index doesn't rise from 656 nm to 486, where it is 3.90 and 3.70, so it has no Abbe number.", "Sunlight (AM1.5G) offers 40.9 mA/cm² above the band gap of 1.18 eV, of which a film 500 nm thick on a mirror, with no reflection at its front, absorbs 24.7 by direct transitions. With only the radiative loss of a perfect absorber with that gap, a film's efficiency would be 19.9%. With so indirect a gap a real film also absorbs with a phonon's help, as silicon does, and could be far more efficient.", "Spin–orbit coupling, which is left out, narrows the least direct gap by 0.11 eV, and may move the onsets by as much.", "The remaining notes are on the crystal's structure and ground state.", "Another structure of this formula, one from Alexandria in space group Cmc2_1, lies 10 meV per atom below the crystal."]}, "run_times": {"this_property": ["HSE06 single point with band energies (8 atoms, 72 k-points, bands at 10 k-points): 81 s on 16 vCPUs (Intel Xeon).", "HSE06 single point (8 atoms, 72 k-points): 20 s on 16 vCPUs (Intel Xeon).", "r²SCAN single point with independent-particle optics (8 atoms, 180 k-points, 97 bands, k·p interpolation between the k-points): 1.9 min on 4 vCPUs (Intel Xeon).", "r²SCAN single point with independent-particle optics (8 atoms, 180 k-points, 1 k-point for the optics, 13 empty bands): 60 s on 4 vCPUs (Intel Xeon).", "Together these used 39 vCPU-minutes."]}}